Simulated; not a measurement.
{"formula": "K2NaCuF6", "space_group": "Fm-3m", "property": "phonon spectrum", "method": {"name": "harmonic phonons by finite displacements in r²SCAN", "program": "The DFT code for the forces and phonopy 4.13 for the interpolation, with our own scripts for the force constants and sums", "known_error": "In our tests of r²SCAN on magnetic insulators, mostly with a U, the highest optical frequency at Γ, without any longitudinal shift, was typically 1% from the measured one and at worst 35% (17 crystals), and the entropy, which lacks the spins' part, up to 22% too low (4)."}, "notes": ["The force constants are from frozen waves at 4 distinct wavevectors, on a superlattice that is at least 11 Å across.", "Its magnetic state has less symmetry than its space group, as has any distortion that comes with it, which can split modes, and where it makes two kinds of one named point, the softer is listed.", "The LO–TO splitting is from Born charges and ε∞ found by perturbation theory with PBEsol+U, on the crystal as relaxed in PBEsol+U, with a U of 7 eV on Cu, so the longitudinal modes and the highest frequency are less sure than the rest.", "The optical frequencies at Γ are without the shift of the longitudinal modes.", "The sums over the modes are given whether or not the crystal survives to each temperature, and leave out anharmonicity, thermal expansion and the spins' part.", "An instability between the calculated wavevectors could be missed, as could a weak one to a uniform strain.", "The Debye temperature is that of a Debye spectrum with the same mean frequency, and can lie far from the usual one, which rests on the sound waves.", "The dispersion's lines are in the reciprocal axes of the conventional cell, and run from Γ up to the wave that doubles the primitive cell. A point with * is interpolated, which is least sure for the lowest branches, and can make a real mode imaginary. At ζ = 0 the longitudinal modes have their shift for that direction. The moments make some equivalent directions unlike. Each line is only one of those, and its indices don't say which.", "The remaining notes are on the crystal's structure and ground state.", "r²SCAN can choose the wrong magnetic order, or give one to a crystal that really has none."], "caution": "The crystal's structure or ground state is in some doubt; see the notes after the results.", "values": {"has_imaginary_modes": false, "highest_frequency_cm-1": 556, "optical_frequencies_at_gamma_cm-1": [37, 38, 38, 118, 118, 118, 120, 120, 120, 185, 185, 185, 235, 235, 235, 257, 257, 258, 300, 300, 300, 418, 418, 509, 509, 509, 530], "highest_longitudinal_frequency_at_gamma_cm-1": 553, "frequencies_at_zone_boundary_cm-1": {"X": [42, 87, 87, 95, 95, 96, 108, 108, 117, 117, 128, 154, 191, 193, 193, 224, 231, 231, 234, 234, 273, 305, 305, 322, 418, 457, 510, 510, 516, 522], "L": [72, 80, 80, 86, 86, 108, 108, 114, 122, 122, 123, 141, 176, 198, 198, 231, 231, 232, 248, 248, 282, 282, 286, 302, 436, 436, 496, 496, 534, 556]}, "dispersion_cm-1": {"(ζ, 0, 0)": {"ζ = 0": [0, 0, 0, 37, 38, 38, 118, 118, 120, 120, 120, 154, 185, 185, 185, 235, 235, 257, 257, 258, 270, 300, 300, 301, 418, 418, 509, 509, 530, 553], "ζ = 1/2*": [41, 54, 54, 76, 77, 101, 109, 111, 111, 119, 119, 166, 188, 188, 189, 233, 233, 236, 248, 248, 265, 300, 304, 304, 418, 441, 509, 509, 529, 538], "ζ = 1": [42, 87, 87, 95, 95, 96, 108, 108, 117, 117, 128, 154, 191, 193, 193, 224, 231, 231, 234, 234, 273, 305, 305, 322, 418, 457, 510, 510, 516, 522]}, "(ζ, ζ, 0)": {"ζ = 0": [0, 0, 0, 37, 38, 38, 118, 118, 120, 120, 120, 154, 185, 185, 185, 235, 235, 257, 257, 258, 270, 300, 300, 301, 418, 418, 509, 509, 530, 553], "ζ = 1/2*": [73, 73, 77, 83, 88, 106, 109, 111, 114, 123, 124, 144, 183, 189, 197, 232, 232, 233, 246, 255, 264, 282, 300, 311, 430, 436, 495, 511, 530, 544], "ζ = 1": [42, 87, 87, 95, 95, 96, 108, 108, 117, 117, 128, 154, 191, 193, 193, 224, 231, 231, 234, 234, 273, 305, 305, 322, 418, 457, 510, 510, 516, 522]}, "(ζ, ζ, ζ)": {"ζ = 0": [0, 0, 0, 37, 38, 38, 118, 118, 120, 120, 120, 154, 185, 185, 185, 235, 235, 257, 257, 258, 270, 300, 300, 301, 418, 418, 509, 509, 530, 553], "ζ = 1/4*": [55, 55, 57, 63, 63, 85, 115, 115, 116, 121, 121, 146, 181, 190, 191, 234, 234, 247, 252, 253, 279, 291, 291, 301, 427, 427, 503, 503, 532, 555], "ζ = 1/2": [72, 80, 80, 86, 86, 108, 108, 114, 122, 122, 123, 141, 176, 198, 198, 231, 231, 232, 248, 248, 282, 282, 286, 302, 436, 436, 496, 496, 534, 556]}}, "density_of_states": {"bin_width_cm-1": 40, "percent_of_modes": [0, 8, 23, 8, 10, 11, 9, 10, 0, 0, 5, 1, 7, 6]}, "mean_frequency_cm-1": 236, "mean_frequency_by_element_cm-1": {"K": 116, "Na": 243, "Cu": 293, "F": 266}, "debye_temperature_of_the_mean_frequency_K": 453, "widest_gap_cm-1": 96, "branch_groups": [{"branches": 12, "range_cm-1": [0, 166], "kinetic_energy_percent": {"K": 49, "F": 40}}, {"branches": 3, "range_cm-1": [176, 198], "kinetic_energy_percent": {"F": 99}}, {"branches": 9, "range_cm-1": [224, 322], "kinetic_energy_percent": {"F": 58, "Na": 29, "Cu": 11}}, {"branches": 2, "range_cm-1": [418, 457], "kinetic_energy_percent": {"F": 96}}, {"branches": 4, "range_cm-1": [495, 556], "kinetic_energy_percent": {"F": 76, "Cu": 23}}], "zero_point_energy_meV_per_atom": 43.9, "vibrational_free_energy_meV_per_atom": {"50 K": 44, "100 K": 40, "200 K": 25, "298 K": 0, "600 K": -117, "1000 K": -330}, "vibrational_entropy_J_per_K_mol_atoms": {"50 K": 2.8, "100 K": 9.1, "200 K": 20.2, "298 K": 28.4, "600 K": 44.6, "1000 K": 57.1}, "isochoric_heat_capacity_J_per_K_mol_atoms": {"50 K": 5.8, "100 K": 12.6, "200 K": 19.2, "298 K": 21.8, "600 K": 24.1, "1000 K": 24.6}, "isochoric_specific_heat_at_298_K_J_per_g_K": 0.784, "mean_on_site_force_constant_N_per_m": {"K": 33, "Na": 85, "Cu": 428, "F": 106}, "rms_displacement_along_one_axis_at_298_K_Å": {"K": 0.13, "Na": 0.095, "Cu": 0.079, "F": 0.149}, "rms_displacement_along_one_axis_at_0_K_Å": {"K": 0.063, "Na": 0.058, "Cu": 0.038, "F": 0.073}}, "structure": {"cell": {"a": 8.187}, "sites": [["K", "8c", 0.25, 0.25, 0.25], ["Na", "4a", 0, 0, 0], ["Cu", "4b", 0.5, 0.5, 0.5], ["F", "24e", 0.2695, 0, 0]], "relaxed_in": "r²SCAN", "starting_structure": "a calculated one from the Materials Project"}, "ground_state": {"method": "r²SCAN", "program": "dft", "energy_above_hull_meV_per_atom": 0, "magnetic_order": "antiferromagnetic"}, "notes_on_the_results": {"notes": ["The zone's boundary is listed only where a wave doubles the cell. The softest mode there has 100% of its kinetic energy on F, and moves the atoms mostly across the wavevector. F moves furthest.", "The forces are those of its calculated antiferromagnetic order at 0 K.", "The remaining notes are on the crystal's structure and ground state.", "Without a U, the gap in r²SCAN of a compound with moments on an open d shell can be several times too narrow."]}, "run_times": {"this_property": ["r²SCAN single point (20 atoms, 108 k-points, spin-polarised): 30 s on 4 vCPUs (AMD EPYC).", "r²SCAN single point, 29 runs (spin-polarised): from 15 s (20 atoms, 108 k-points) to 51 s (40 atoms, 54 k-points) on 16 vCPUs, summing to 16 min.", "PBEsol+U single point, 2 runs (20 atoms, spin-polarised): 10 s (36 k-points) and 19 s (150 k-points) on 4 vCPUs (AMD EPYC).", "PBEsol+U relaxation (20 atoms, 36 k-points, spin-polarised, 5 steps): 16 s on 4 vCPUs (AMD EPYC).", "PBEsol+U single point with band energies, 3 runs (20 atoms, 150 k-points, spin-polarised): from 7 s (bands at 18 k-points) to 26 s (bands at 55 k-points) on 16 vCPUs (AMD EPYC), summing to 50 s.", "PBEsol+U DFPT permittivity and Born charges with their ground state (20 atoms, 64 k-points, 64-point k-mesh for the field's response in a reduced basis, spin-polarised): 2.8 min on 16 vCPUs (AMD EPYC).", "phonopy, phonon spectrum and thermal properties from given force constants (10 atoms): 4 s on 4 vCPUs (AMD EPYC).", "phonopy, phonon density of states from given force constants (10 atoms): 3 s on 4 vCPUs (AMD EPYC).", "phonopy, phonon dispersion from given force constants (10 atoms): 2 s on 4 vCPUs (AMD EPYC).", "Together these used 5.2 vCPU-hours."]}}